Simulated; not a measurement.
{"material": "amorphous SiO₂/largely crystalline HfO₂ with an oxide layer of 50% Sc and 50% Sr", "family": "dipole layers between amorphous silica and largely crystalline hafnia", "design": {"dopant": "Sr", "codopant": "Sc", "share": 50}, "added_cations_1e14_per_cm2": {"Sc": 3.63, "Sr": 3.63}, "method": "Learned potentials made this structure. NEP89 quenched the two films, and PET-MAD relaxed them, and then, with every mass set to 25 u, melted the middle of the stack at 5000 K, held it at 3200 K for 4.5 ps, cooled it to 1400 K in 9 ps and then to 100 K, and relaxed it. r²SCAN at 500 eV (PAW, Γ point, dipole correction) then relaxed it for up to 12 steps, towards 0.12 eV/Å. Atoms tagged 0 stayed where the potentials put them, and those tagged 2 moved as one body. The undoped stacks' and crystalline oxides' values were calculated beforehand in the DFT code, with the same PAW files. A threshold shift is the vacuum step of a blank, which is the same stack with a layer of HfO₂, less this stack's.", "check_against_measurements": "This method missed its check: for six elements, differences between mean shifts were 0.32 V off, where 0.25 was allowed and predicting no change gives 0.44. That supports a large change's direction, and not its size. The other quantities are unchecked. Measured with Sc alone, in other stacks: −0.05 V for a whole film of its oxide, with fixed charge taken out (Adachi et al., ECS Transactions 11(4), 157, 2007). Measured with Sr alone, in other stacks: the most negative of five caps of unknown dose (Kirsch et al., Applied Physics Letters, 2008), whose shifts were 0.25 to 0.6 V in size (Sivasubramani et al., VLSI Symposium 2007).", "limits": "There is no silicon channel, gate metal or fixed charge, and the layer was put at the interface by hand. The potentials have no explicit long-range electrostatics. PET-MAD's energies favour large dipoles more than r²SCAN's do, so it probably exaggerates differences between layers. The slab's free faces can set its gap. The melt's height is fixed by an assumed volume for each oxide, which the added thickness mostly repeats.", "note": "This is one small glass. Its step scatters from glass to glass by 0.6 to 1.2 V, depending on the layer, so only the mean of many is a prediction. A state's shares are as the DFT code divides it among the atoms, and another division would give other shares.", "zero_of_the_shifts": "The blank only adds HfO₂ to HfO₂, which should shift nothing, yet its vacuum step lies 0.26 ± 0.05 V from that of the stack with no layer, for an unknown cause. So the zero of these shifts is unsure by about that much, and those from the blank were mostly more negative than the measured ones.", "threshold_shift_of_all_cells_V": {"mean": -0.715, "standard_error": 0.079, "cells": 128, "mean_from_the_stack_with_no_layer": -0.45}, "r2SCAN": {"vacuum_step_hafnia_less_silica_eV": 1.922, "slab_gap_eV": 1.104, "highest_filled_state_shares": {"O": 0.96, "Si": 0.0, "Hf": 0.04, "Sr": 0.0, "Sc": 0.0}, "lowest_empty_state_shares": {"O": 0.5, "Si": 0.5, "Hf": 0.0, "Sr": 0.0, "Sc": 0.0}, "threshold_shift_V": -3.549, "largest_force_left_eV_per_angstrom": 0.116, "dopants": {"Sc": {"effective_coordination_number": 4.78, "oxygen_bond_angstrom": 2.09, "share_of_its_oxygens_on_Si": 0.31, "share_of_its_oxygens_on_Hf": 0.75}, "Sr": {"effective_coordination_number": 5.33, "oxygen_bond_angstrom": 2.527, "share_of_its_oxygens_on_Si": 0.4, "share_of_its_oxygens_on_Hf": 0.75}}, "Si_O_Si_bridges": 43, "oxygens_on_one_Si": 9, "O_O_bonds": 0}, "structure_from_the_learned_potentials": {"cell_angstrom": [10.5, 10.5, 29.0], "elements": "O O O Si O Si Si Si O O O O O O Si O Si Si O O O O O O Si O Si O O Si Si Si O Si O O O Si Si O O O O O O O O Si O O O Si O Si O O O O O O Si O Si O Si O Si O Si O Si O O O O O O O Hf O O O O O O Hf Hf Hf O Hf O Hf O O Hf O O O O O O O O O O Hf O O Hf O O O O Hf O Hf Hf O O O O Hf O Hf O O Hf O O O Hf Hf O O Hf Hf Hf Hf O Hf Hf O O Hf O Sr Sc O Sc O Sr O O O O Sc O O Sr Sr Sc O", "tags": "101000111111111001111000110001010101111100111011101011100000001001110000112112112122122211111222121211211222112211112222212112211111212222212221111111111111111111", "positions_angstrom": [[5.064, 7.782, 11.405], [4.009, 0.845, 5.8], [8.524, 0.834, 12.152], [4.506, 9.771, 5.915], [3.148, 3.468, 6.267], [2.521, 4.906, 6.864], [3.704, 5.008, 9.777], [9.012, 2.98, 9.228], [4.128, 10.194, 12.136], [9.667, 6.446, 11.831], [5.392, 1.707, 13.696], [0.735, 4.615, 12.688], [1.555, 7.284, 12.412], [8.733, 8.642, 12.685], [4.379, 1.59, 15.007], [4.399, 2.02, 8.16], [7.486, 9.611, 6.106], [3.984, 2.038, 9.769], [3.833, 3.013, 15.484], [2.826, 0.997, 10.278], [6.516, 9.736, 12.482], [7.993, 0.663, 5.965], [10.472, 0.589, 6.349], [8.596, 8.468, 5.692], [5.358, 9.398, 11.454], [7.37, 6.841, 10.905], [9.773, 7.464, 6.248], [3.448, 8.718, 5.204], [9.188, 4.302, 8.377], [2.668, 10.317, 11.438], [3.411, 1.947, 6.862], [8.693, 7.647, 11.403], [0.634, 7.739, 5.358], [8.399, 2.44, 12.272], [2.069, 1.305, 7.52], [2.667, 8.913, 10.625], [2.866, 6.109, 10.579], [7.985, 10.063, 13.049], [0.432, 6.183, 12.823], [6.949, 3.101, 12.145], [2.666, 6.396, 6.156], [0.243, 10.16, 8.745], [9.084, 8.614, 10.141], [3.234, 3.477, 10.05], [9.019, 2.997, 13.608], [9.349, 5.873, 6.175], [5.747, 9.792, 9.896], [2.054, 7.455, 10.888], [0.849, 7.525, 9.839], [8.902, 1.745, 8.243], [5.202, 1.925, 10.826], [9.834, 4.478, 6.888], [5.263, 5.304, 10.165], [5.387, 2.687, 12.333], [9.121, 2.932, 10.773], [1.863, 9.152, 7.044], [10.144, 7.732, 7.824], [6.03, 9.548, 5.333], [9.42, 3.087, 6.083], [0.948, 4.583, 7.037], [9.185, 1.55, 6.643], [3.348, 5.159, 8.221], [5.851, 6.808, 10.36], [7.209, 9.273, 7.669], [2.166, 7.961, 5.929], [5.132, 0.661, 16.125], [10.357, 8.59, 9.157], [4.278, 3.76, 12.527], [1.078, 0.036, 7.405], [4.611, 9.432, 7.512], [5.838, 8.989, 8.467], [5.655, 7.423, 8.855], [0.789, 9.518, 18.316], [2.978, 6.547, 17.707], [1.774, 4.312, 23.744], [0.81, 2.584, 18.178], [8.321, 7.679, 19.602], [4.213, 0.803, 23.794], [10.07, 0.769, 18.424], [5.967, 0.84, 20.109], [1.809, 2.565, 21.787], [8.811, 2.366, 18.039], [1.773, 0.812, 23.74], [7.026, 7.806, 23.745], [0.381, 0.81, 16.381], [5.651, 4.306, 22.271], [0.402, 4.308, 22.269], [8.319, 6.055, 23.369], [6.125, 2.381, 18.007], [7.35, 2.592, 19.58], [5.991, 6.278, 18.014], [1.993, 6.066, 19.58], [0.396, 6.119, 18.191], [4.216, 4.305, 23.795], [5.65, 0.804, 22.272], [9.463, 0.808, 23.796], [3.213, 7.814, 19.869], [1.811, 9.556, 21.786], [0.732, 0.84, 20.124], [9.466, 4.307, 23.794], [6.021, 9.552, 18.196], [0.678, 7.786, 20.183], [9.782, 2.56, 21.979], [3.295, 2.206, 17.92], [8.402, 4.582, 19.182], [8.317, 9.554, 23.37], [9.787, 9.56, 21.981], [4.534, 2.554, 21.981], [7.341, 9.615, 19.691], [3.151, 4.396, 19.573], [7.061, 6.057, 21.785], [9.785, 6.057, 21.975], [5.85, 7.804, 20.146], [10.44, 4.091, 14.688], [4.921, 8.065, 16.211], [10.018, 4.175, 18.005], [8.316, 2.557, 23.371], [4.535, 9.554, 21.978], [7.062, 9.551, 21.788], [7.025, 4.309, 23.741], [1.775, 7.805, 23.738], [4.769, 0.828, 18.399], [1.812, 6.053, 21.782], [9.953, 8.009, 18.507], [0.646, 4.287, 20.086], [4.536, 6.054, 21.978], [0.4, 0.81, 22.271], [3.012, 0.653, 14.827], [3.316, 0.795, 19.948], [6.032, 4.255, 20.16], [2.198, 9.582, 19.738], [2.182, 2.632, 19.703], [9.467, 7.805, 23.791], [8.486, 0.82, 19.935], [0.402, 7.806, 22.266], [5.654, 7.804, 22.271], [3.066, 6.054, 23.367], [3.065, 2.556, 23.37], [4.215, 7.804, 23.795], [7.024, 6.005, 19.692], [3.067, 9.553, 23.369], [7.059, 2.555, 21.788], [7.022, 0.805, 23.741], [4.626, 7.792, 18.304], [1.768, 8.738, 15.379], [2.144, 2.798, 12.405], [3.603, 9.406, 15.942], [9.771, 7.648, 16.556], [1.903, 2.446, 16.363], [1.181, 4.404, 16.298], [7.701, 2.029, 15.884], [0.157, 6.236, 14.42], [8.106, 10.354, 14.603], [3.471, 9.637, 17.946], [1.512, 0.201, 12.456], [1.059, 6.92, 16.179], [9.084, 4.148, 16.161], [8.713, 9.695, 18.044], [4.478, 4.386, 17.518], [7.378, 8.585, 16.194], [1.047, 0.075, 14.666], [1.029, 2.423, 14.485]]}, "structure_after_r2SCAN": {"cell_angstrom": [10.5, 10.5, 29.0], "elements": "O O O Si O Si Si Si O O O O O O Si O Si Si O O O O O O Si O Si O O Si Si Si O Si O O O Si Si O O O O O O O O Si O O O Si O Si O O O O O O Si O Si O Si O Si O Si O Si O O O O O O O Hf O O O O O O Hf Hf Hf O Hf O Hf O O Hf O O O O O O O O O O Hf O O Hf O O O O Hf O Hf Hf O O O O Hf O Hf O O Hf O O O Hf Hf O O Hf Hf Hf Hf O Hf Hf O O Hf O Sr Sc O Sc O Sr O O O O Sc O O Sr Sr Sc O", "tags": "101000111111111001111000110001010101111100111011101011100000001001110000112112112122122211111222121211211222112211112222212112211111212222212221111111111111111111", "positions_angstrom": [[5.129, 7.781, 11.406], [4.009, 0.845, 5.8], [8.59, 0.847, 12.103], [4.506, 9.771, 5.915], [3.148, 3.468, 6.267], [2.521, 4.906, 6.864], [3.749, 5.018, 9.782], [9.114, 2.966, 9.236], [4.203, 10.205, 12.108], [9.747, 6.437, 11.784], [5.562, 1.819, 13.483], [0.937, 4.653, 12.569], [1.621, 7.36, 12.342], [8.796, 8.637, 12.65], [4.648, 1.704, 14.868], [4.399, 2.02, 8.16], [7.486, 9.611, 6.106], [4.015, 2.074, 9.764], [4.08, 3.142, 15.27], [2.889, 1.019, 10.266], [6.598, 9.739, 12.466], [7.993, 0.663, 5.965], [10.472, 0.589, 6.349], [8.596, 8.468, 5.692], [5.43, 9.396, 11.456], [7.419, 6.818, 10.879], [9.773, 7.464, 6.248], [3.448, 8.718, 5.204], [9.188, 4.302, 8.377], [2.742, 10.335, 11.416], [3.411, 1.947, 6.862], [8.743, 7.62, 11.394], [0.634, 7.739, 5.358], [8.565, 2.459, 12.224], [2.069, 1.305, 7.52], [2.75, 8.96, 10.548], [2.948, 6.161, 10.543], [8.079, 10.075, 13.016], [0.551, 6.199, 12.744], [7.166, 3.174, 11.89], [2.666, 6.396, 6.156], [0.243, 10.16, 8.745], [9.103, 8.589, 10.121], [3.241, 3.496, 10.04], [9.14, 3.04, 13.563], [9.349, 5.873, 6.175], [5.787, 9.794, 9.885], [2.135, 7.508, 10.83], [0.928, 7.557, 9.781], [8.902, 1.745, 8.243], [5.287, 2.002, 10.733], [9.834, 4.478, 6.888], [5.324, 5.302, 10.078], [5.596, 2.836, 12.176], [9.393, 2.881, 10.745], [1.863, 9.152, 7.044], [10.144, 7.732, 7.824], [6.03, 9.548, 5.333], [9.42, 3.087, 6.083], [0.948, 4.583, 7.037], [9.185, 1.55, 6.643], [3.348, 5.159, 8.221], [5.895, 6.798, 10.356], [7.209, 9.273, 7.669], [2.166, 7.961, 5.929], [5.475, 0.816, 15.949], [10.376, 8.59, 9.158], [4.554, 3.98, 12.348], [1.078, 0.036, 7.405], [4.611, 9.432, 7.512], [5.838, 8.989, 8.467], [5.655, 7.423, 8.855], [1.211, 9.637, 18.221], [3.394, 6.641, 17.566], [2.26, 4.421, 23.622], [1.214, 2.674, 18.056], [8.752, 7.772, 19.446], [4.699, 0.912, 23.672], [10.472, 0.864, 18.377], [6.413, 0.953, 19.966], [2.295, 2.674, 21.665], [9.226, 2.478, 17.998], [2.259, 0.921, 23.618], [7.512, 7.915, 23.623], [0.691, 0.865, 16.301], [6.136, 4.415, 22.149], [0.888, 4.417, 22.146], [8.805, 6.164, 23.246], [6.533, 2.483, 17.881], [7.758, 2.692, 19.491], [6.426, 6.396, 17.871], [2.438, 6.171, 19.456], [0.825, 6.224, 18.068], [4.702, 4.414, 23.673], [6.136, 0.913, 22.15], [9.949, 0.916, 23.674], [3.664, 7.917, 19.734], [2.297, 9.665, 21.664], [1.204, 0.958, 20.012], [9.952, 4.416, 23.672], [6.431, 9.669, 18.046], [1.135, 7.883, 20.05], [10.268, 2.668, 21.856], [3.688, 2.299, 17.748], [8.84, 4.714, 19.104], [8.803, 9.663, 23.248], [10.273, 9.669, 21.859], [5.02, 2.663, 21.859], [7.757, 9.71, 19.563], [3.589, 4.494, 19.411], [7.546, 6.166, 21.663], [10.271, 6.166, 21.853], [6.297, 7.928, 20.004], [10.621, 4.152, 14.632], [5.325, 8.174, 16.07], [10.426, 4.279, 17.952], [8.802, 2.666, 23.249], [5.021, 9.662, 21.856], [7.548, 9.66, 21.665], [7.511, 4.418, 23.619], [2.261, 7.914, 23.616], [5.177, 0.932, 18.272], [2.297, 6.162, 21.66], [10.398, 8.118, 18.397], [1.093, 4.39, 19.937], [5.022, 6.163, 21.856], [0.885, 0.919, 22.149], [3.274, 0.77, 14.739], [3.773, 0.906, 19.816], [6.472, 4.358, 20.025], [2.64, 9.687, 19.619], [2.62, 2.731, 19.572], [9.953, 7.914, 23.669], [8.93, 0.894, 19.851], [0.888, 7.915, 22.144], [6.14, 7.913, 22.149], [3.552, 6.163, 23.245], [3.551, 2.665, 23.247], [4.701, 7.913, 23.673], [7.45, 6.116, 19.575], [3.553, 9.662, 23.247], [7.545, 2.664, 21.666], [7.508, 0.914, 23.619], [5.049, 7.897, 18.176], [2.169, 8.767, 15.269], [2.457, 2.856, 12.538], [3.998, 9.491, 15.809], [10.203, 7.747, 16.441], [2.212, 2.528, 16.244], [1.468, 4.515, 16.141], [8.053, 2.01, 15.919], [0.312, 6.273, 14.333], [8.259, 10.369, 14.554], [3.878, 9.741, 17.806], [1.606, 0.21, 12.444], [1.444, 6.919, 16.073], [9.353, 4.218, 16.123], [9.128, 9.794, 17.929], [4.917, 4.474, 17.377], [7.793, 8.519, 16.149], [1.333, 0.047, 14.662], [1.186, 2.482, 14.432]]}, "run_times": ["melt and quench of 2 cells with the learned potential PET-MAD, 64 runs (162 atoms): 1,805 to 4,701 s each on 4 vCPUs (AMD EPYC, Intel Xeon).", "r²SCAN relaxation, 128 runs (162 atoms): 118 to 1,779 s each on 16 vCPUs (AMD EPYC, Intel Xeon).", "HSE06 single point, 4 runs (162 atoms): 430 to 992 s each on 16 vCPUs (AMD EPYC, Intel Xeon)."]}